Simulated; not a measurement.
{"formula": "HgBeTe2", "space_group": "I-42d", "property": "lattice thermal conductivity", "of": {"temperature_K": 600}, "method": {"name": "the phonons' Boltzmann equation with three-phonon, four-phonon and isotope scattering, and wave-like tunnelling between branches, on forces from r²SCAN+rVV10", "program": "The DFT code, phono3py 4.13 and FourPhonon 1.3, with our own scripts for the force constants", "known_error": "In our tests near 300 K, some in PBEsol, crystals that were too anharmonic for this method or had imaginary modes came out at 0.3 to 4 times the measured value."}, "notes": ["Hg and Be are ordered here on sites with like surroundings, over which a real sample may mix them at random. The conductivity is the ordered model's. Scattering by disorder is left out, so the disordered alloy's may be several times lower, above all where it mixes unlike masses.", "Wavevectors q are in the reciprocal axes of the conventional cell.", "The values leave out spin–orbit coupling.", "The remaining notes are on the crystal's structure and ground state.", "The gap in r²SCAN+rVV10 is typically 20 to 30% too narrow, by our tests.", "With spin–orbit coupling a gap in r²SCAN+rVV10 is usually too narrow, so it needn't be nearer the real one than the gap without."], "caution": "Some of these results are doubtful; see the notes after them.", "values": {"conductivity_W_per_m_K": null}, "structure": {"cell": {"a": 6.127, "c": 11.804}, "sites": [["Hg", "4a", 0, 0, 0], ["Be", "4b", 0, 0, 0.5], ["Te", "8d", 0.3021, 0.25, 0.125]], "relaxed_in": "r²SCAN+rVV10", "starting_structure": "a calculated one from the Alexandria database"}, "ground_state": {"method": "r²SCAN+rVV10", "program": "dft", "energy_above_hull_meV_per_atom": 13, "magnetic_order": "none"}, "notes_on_the_results": {"notes": ["The conductivity isn't settled, since in displacements as large as thermal motion's at 600 K the cubic forces are 30.8% of the harmonic ones, and we trust force constants of the lattice at rest only up to 30%. Its phonons' widths are on average 5.8% of their frequencies. The fitted force constants give no imaginary phonon.", "The solution itself came to 0.77 W/(m K), as a mean over directions. That and the figures below may be far off, and count as no values. In our tests, crystals that were too anharmonic mostly came out at 0.4 to 0.9 times their measured conductivities, but CuI at 4 times. The force constants were fitted to the forces in 140 randomly displaced supercells, with Born charges found by perturbation theory with r²SCAN.", "By direction, the solution came to 0.79 W/(m K) in the plane of a and b, and 0.72 along c.", "The heat capacity is 1.46 MJ/(m³ K). In displacements as large as classical thermal motion's, the cubic forces are 31% of the harmonic ones. The strongest bonds set that figure, which says little of a loosely held atom. Over all the modes, most of which carry little heat, the phonons' widths are on average 5.8% of their frequencies. Four-phonon collisions make 36% of the scattering of those that carry the heat.", "Half of the heat is carried by phonons below 18 cm⁻¹, and nine tenths below 92, in a spectrum that reaches 455 and whose widest gap runs from 152 to 394. Half is carried by free paths of over 49 nm, in modes that hold 0.20% of the heat capacity. Half is carried by phonons that are faster than 1.6 km/s, and half by those that live longer than 19 ps. These medians follow whichever modes still carry the heat, so more scattering can raise them.", "By frequency, in steps of 20 cm⁻¹ from zero, the shares of the heat are 53, 23, 9, 2, 5, 2 and 3%, with 3% above 140. By branch, counted from the lowest at each wavevector, the first 6 carry 24, 26, 22, 3, 6 and 4%, and the other 18 together 15%.", "These are the 8 modes with the largest shares of the heat on this mesh of 1,210 wavevectors, each with its number of equivalent wavevectors, its frequency, speed and lifetime, and their joint share: branch 3 at q = (1/11, 0, 0), ×4, 16 cm⁻¹, 3.2 km/s, 44 ps, 7.5%; branch 2 at q = (1/11, 0, 0), ×4, 10 cm⁻¹, 1.9 km/s, 120 ps, 7.3%; branch 3 at q = (0, 0, 1/5), ×2, 17 cm⁻¹, 2.9 km/s, 76 ps, 6.1%; branch 3 at q = (1/11, 0, 1/5), ×8, 25 cm⁻¹, 2.8 km/s, 19 ps, 4.6%; branch 1 at q = (1/11, 0, 0), ×4, 9 cm⁻¹, 1.9 km/s, 69 ps, 4.3%; branch 1 at q = (1/11, 0, 1/5), ×8, 11 cm⁻¹, 1.4 km/s, 67 ps, 3.9%; branch 1 at q = (1/11, 1/11, 0), ×4, 11 cm⁻¹, 1.4 km/s, 110 ps, 3.4%; branch 2 at q = (0, 0, 1/5), ×2, 11 cm⁻¹, 1.9 km/s, 88 ps, 3.1%. The modes nearest Γ also stand for the longer waves that the mesh misses, so their shares, and those of the lowest frequencies, depend on the mesh. The four-phonon rates are sampled at random, so the lifetime and share of a mode that is scattered mostly that way can be far off.", "It would be 56% higher without four-phonon scattering, the same with one isotope of each element, and the same by relaxation times, which treat every collision as resisting the flow. Tunnelling between modes gives 15% of it, or 0.12 W/(m K), which is left out of the shares of the heat above. Our own correction for the longest sound waves, which phono3py's mesh samples poorly, gives 17% of the conductivity. In grains of 100 nm, whose walls scatter every phonon, it is 0.53 W/(m K), or 69% as much. Of the heat in those grains, tunnelling aside, half is carried below 26 cm⁻¹ and nine tenths below 114, and the lowest three branches carry 57%. With the bulk crystal's tunnelling, the conductivity within such a grain is 0.56 W/(m K) along a, 0.56 along b and 0.45 along c. Tunnelling isn't calculated again for the mean values without four-phonon scattering, with one isotope of each element and in grains, but is held at 0.12 W/(m K).", "By the fitted force constants, the lowest optical mode at Γ is 31 cm⁻¹, moving the atoms mostly perpendicular to c, with 72% of its kinetic energy on Hg and 28% on Te; and the lowest mode of the waves that double the cell, at the zone-boundary point q = (0, 0, 1), is 26 cm⁻¹, moving the atoms mostly perpendicular to c, with 73% of its kinetic energy on Hg and 27% on Te. Under 40 cm⁻¹ the fit can be off by tens of cm⁻¹, and can hide a weak instability.", "At 600 K its phonons are strongly damped. Heat then also shifts their frequencies, which is left out, and can change the value by a third or more.", "A separate calculation of its harmonic spectrum, by frozen waves, found no imaginary mode at its own wavevectors."]}, "run_times": {"this_property": ["Drawing of randomly displaced supercells: 1 s on 4 vCPUs (AMD EPYC).", "r²SCAN+rVV10 single point, 128 runs: from 8 s (40 atoms, 6 k-points) to 62 s (40 atoms, 9 k-points) on 16 vCPUs (AMD EPYC), summing to 31 min.", "r²SCAN+rVV10 single point, 16 runs (24 atoms, 9 k-points): 18 to 24 s each on 4 vCPUs (AMD EPYC), summing to 5.4 min.", "r²SCAN DFPT permittivity and Born charges with their ground state (8 atoms, 5×5×5 k-mesh, 7×7×7 k-mesh for the density and further k-points of its own for the field's response): 41 s on 16 vCPUs (AMD EPYC).", "phono3py and FourPhonon, phonon Boltzmann transport with three-phonon scattering and randomly sampled four-phonon processes, after a fit of force constants to given forces (8 atoms, 1,210 three-phonon q-points): 2.6 min on 16 vCPUs (AMD EPYC).", "Together these used 9.4 vCPU-hours."]}}